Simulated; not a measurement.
{"formula": "EuTiO3Br", "space_group": "C2/m", "property": "relaxed structure and formation energy", "method": {"name": "r²SCAN", "program": "dft", "known_error": "On oxides and halides in our tests, it missed measured formation enthalpies by 0.07 eV per atom and volumes by 1% on average. Its competing phases and elements may have used any of our builds. Put on one zero, their energies agreed within 0.13 meV per atom in nine of ten, but about one magnetic run in fifty ended in another state."}, "notes": ["A learned potential took the relaxation's first steps, and DFT finished it. No distortion of lower symmetry was looked for, except any that an order of spins or orbitals brings, so the crystal may be unstable against one.", "The hull is built from a list of measured and predicted phases of these elements, in the same method. Most of those were relaxed by a learned potential and then loosely by DFT, which in a few left the potential's cell as it was.", "In our tests the cohesive energies of 22 transition metals missed by 0.4 eV per atom on average, and a compound carries its elements' errors in proportion.", "A label such as O1 counts that element's sites, in the structure's order.", "Our list of phases has no other structure of this formula, so none was compared.", "r²SCAN puts Eu's filled 4f levels too high, which narrows the gap of a compound of divalent Eu or closes it, and its volume can be 5% too small. It also binds trivalent Eu too weakly, by about 0.6 eV for each Eu atom beyond its usual error, in our test against measurement.", "Beside the open 4f shell of trivalent Ce, Eu or Yb, the gap in r²SCAN usually opens at the 4f levels, and was 4 to 8 times too narrow in our tests on five oxides.", "r²SCAN can choose the wrong magnetic order, or give one to a crystal that really has none."], "caution": "Some of these results are doubtful; see the notes after them.", "values": {"formation_energy_eV_per_atom": -3.01, "energy_above_hull_meV_per_atom": 1, "cohesive_energy_eV_per_atom": 5.8, "band_gap_eV": 0.28, "gap_is_direct": false, "least_direct_gap_eV": 0.3, "density_g_per_cm3": 5.57, "volume_Å3_per_atom": 16.29, "magnetic_order": "ferromagnetic", "kind_of_order_is_decided_in_this_method": false, "net_moment_μB_per_formula_unit": 6.0, "dimensions_of_bonding": 3, "is_polar": false, "nearest_neighbours_Å": {"Ti–O": 1.85, "Eu–O": 2.21, "Eu–Br": 3.05}, "neighbours": {"Eu": "4 O (2 at 2.21, 1 at 2.25 and 1 at 2.55 Å) and 4 Br (2 at 3.05, 1 at 3.16 and 1 at 3.23 Å) [distorted EuO₄Br₄ triangular dodecahedron]", "Ti": "6 O at 1.85 to 2.11 Å [TiO₆ octahedron, uneven bonds, angles 78 to 103°]", "O1": "3 Ti (2 at 2.02 and 1 at 2.11 Å) and 1 Eu at 2.55 Å", "O2": "1 Ti at 1.86 Å and 2 Eu at 2.21 Å", "O3": "2 Ti at 1.85 and 2.05 Å and 1 Eu at 2.25 Å", "Br": "4 Eu (2 at 3.05, 1 at 3.16 and 1 at 3.23 Å)"}, "shortest_distances_of_other_pairs_Å": {"Ti–Ti": 3.02, "Eu–Ti": 3.39, "Eu–Eu": 3.93}, "lowest_mixture_of_other_formulas": [{"formula": "Eu2Ti2O7", "space_group": "Fd-3m", "share_of_atoms": 0.611, "formation_energy_eV_per_atom": -3.344, "structure_is_from": "the Materials Project"}, {"formula": "Eu2Br5", "space_group": "P2_1/m", "share_of_atoms": 0.194, "formation_energy_eV_per_atom": -2.125, "structure_is_by_analogy": true}, {"formula": "TiO2", "space_group": "I4_1/amd", "share_of_atoms": 0.167, "formation_energy_eV_per_atom": -3.326, "structure_is_from": "the Materials Project"}, {"formula": "Br2", "share_of_atoms": 0.028}], "energy_above_that_mixture_meV_per_atom": 1}, "structure": {"cell": {"a": 9.864, "b": 3.926, "c": 10.509, "beta": 106.14}, "sites": [["Eu", "4i", 0.2238, 0, 0.2183], ["Ti", "4i", 0.3794, 0, 0.5623], ["O", "4i", 0.1693, 0, 0.442], ["O", "4i", 0.3478, 0, 0.7292], ["O", "4i", 0.4254, 0, 0.3841], ["Br", "4i", 0.1078, 0, 0.8991]], "relaxed_in": "r²SCAN", "before_relaxation": {"source": "a calculated one, made by putting other elements into a structure from the Materials Project or the Crystallography Open Database and relaxing it with the learned potential PET-OMat", "space_group": "C2/m", "cell": {"a": 9.968, "b": 3.941, "c": 10.769, "beta": 105.61}, "sites": [["Eu", "4i", 0.2259, 0, 0.2204], ["Ti", "4i", 0.3797, 0, 0.5613], ["O", "4i", 0.169, 0, 0.4432], ["O", "4i", 0.3472, 0, 0.7271], ["O", "4i", 0.4269, 0, 0.3862], ["Br", "4i", 0.1098, 0, 0.902]]}}, "notes_on_the_results": {"notes": ["Through its 4 O and 4 Br, Eu shares edges with 5 Eu and 3 Ti, and corners with 4 Eu and 1 Ti. Through its 6 O, Ti shares edges with 3 Eu and 3 Ti, and corners with 1 Eu and 2 Ti (Ti–O–Ti 153°).", "The formation energy is relative to distorted bcc Eu (antiferromagnetic in r²SCAN), ω-Ti (lower in r²SCAN than its usual form), O₂ molecules and solid Br₂.", "The TiO₂ in the mixture lies 14 meV per atom below its usual form, which is in space group P4_2/mnm (COD 9001681).", "Its Eu has a moment of about 6 μB, which marks it as trivalent, or nearly so. The real trivalent ion has no moment in its ground state, since its orbital moment, which is left out here, cancels its spin. r²SCAN also puts its one empty majority-spin 4f level at or just above the Fermi level, which closes any real gap or makes it far too narrow.", "The magnetic order is undecided, since the lowest states are too close to rank with confidence.", "The gap depends on the order: in r²SCAN and on the same k-points, another state, with opposed spins and no net moment, has a gap that is 0.09 eV wider.", "The band gap is indirect, from a point near k = (0.36, 0, −0.12) to a point near k = (0.21, 0, 0.25). At their nearest, the two edges' k-points lie 0.23 Å⁻¹ apart. Both edges of the gap belong to the majority spin. The least direct gap within one spin lies at Γ. Here k is in the reciprocal axes of the conventional cell."]}, "run_times": {"relaxation_and_ground_state": ["r²SCAN single point, 5 runs (12 atoms, spin-polarised): from 9 s (48 k-points) to 16 s (108 k-points, light settings) on 4 vCPUs (AMD EPYC), summing to 62 s.", "r²SCAN single point, 16 runs (spin-polarised): from 7 s (12 atoms, 128 k-points, light settings) to 42 s (48 atoms, 32 k-points, light settings) on 16 vCPUs (Intel Xeon), summing to 5.1 min.", "r²SCAN relaxation (12 atoms, 108 k-points, spin-polarised, 8 steps): 18 s on 16 vCPUs (Intel Xeon).", "r²SCAN single point with band energies, 3 runs (12 atoms, 200 k-points, spin-polarised): from 21 s (bands at 11 k-points) to 25 s (bands at 185 k-points) on 16 vCPUs (Intel Xeon), summing to 70 s.", "Together these used 1.8 vCPU-hours."]}}